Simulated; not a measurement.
{"property": "adsorption energy", "adsorbate": "SiH3(NSi2H6)", "adsorbate_name": "trisilylamine", "adsorbate_formula": "H9NSi3", "surface": "bare monoclinic HfO₂(001)", "series": ["Adsorption of the monoaminosilanes on bare monoclinic HfO₂(001), changing the amino group", "Adsorption of SiH3(NSi2H6) on monoclinic HfO₂(001), changing how the surface is ended"], "definition": "The energy of the slab with one adsorbate, less those of the relaxed clean slab and the free adsorbate, so that a negative one means binding. It has no zero-point, thermal or spin–orbit term.", "method": "Plane-wave PAW DFT, with a dipole correction and Gaussian smearing of 0.01 eV, extrapolated to none. r²SCAN+rVV10 relaxed the slabs at a cutoff of 570 eV with the Γ point. rev-vdW-DF2, RPBE-D3, HSE06-D3 and ωB97M-V are self-consistent single points on those structures, at 510 eV (570 for ωB97M-V). D3 is the dftd3 library's, with zero damping for RPBE and Becke–Johnson damping for HSE06. The free adsorbate is in a box, at Γ, relaxed from a conformer that the learned potential OrbMol chose. The DFT code's cutoffs are the middle of a smooth edge, and its single points have its search for lower electronic states. The slab's runs have no spin, and that with the adsorbate was tested for a magnetic state.", "slab": "The slab was cut from the bulk crystal, with 4 trilayers, of which the lowest is held. Its back is bare and relaxed. Its cell has 64 O and 32 Hf, and one adsorbate on one side, which is 0.95 per nm².", "search": "The learned potential PET-MAD with D3 and another learned potential proposed poses from 240 starts and 48 further moves. DFT took a few steps in 12 trials, and went on to relax 5. The search was for the whole molecule, and didn't look for its reactions, whose products may lie much lower. Starts were put in contact, so a barrier may lie between the gas and a structure here.", "known_errors": "Against 25 measured energies of small molecules on bare MgO, TiO₂ and ZnO, r²SCAN+rVV10 passed our check. It missed them by 0.12 eV on average (20% of their mean), always binding too strongly, and changes between like cases by 0.08 eV (23%). The other methods' errors in the energies were 9% in rev-vdW-DF2, 17% in RPBE-D3, 24% in HSE06-D3 and 19% in ωB97M-V. None of those adsorbates had Si, so this case counts as unchecked. In 76 adsorptions of molecules on silicon and, less often, its oxide and nitride, mostly weak ones, the mean differences from our values corrected to CCSD(T) were 8% (0.05 eV) for r²SCAN+rVV10, 10% for rev-vdW-DF2, 12% for ωB97M-V, 15% for RPBE-D3 and 17% for HSE06-D3. In 70 random cases, two searches that were at least as thorough as this one differed by over 0.05 eV in five (by up to 1.2 eV, or about 50%), and in a sixth only one of them found a minimum with the molecule whole. So a lower structure is missed in a few per cent or more. In 25 cases, 1.3 to 2 times the area moved the energy by 0.02 eV on average (1%), and 0.19 at most. In 27 cases on nine crystalline faces, a slab half as thick again moved it by 0.01 eV on average (1%) and 0.08 at most, but on rutile TiO₂(110) the thickness moved it by up to 0.3 eV (12%).", "notes": ["The energies here count from a higher, metastable form."], "adsorption_energy_eV": {"r²SCAN+rVV10": -2.05, "rev-vdW-DF2": -1.6, "RPBE-D3": -1.47, "HSE06-D3": -2.34, "ωB97M-V": -1.98}, "agreement": "The 5 functionals agree on the sign. They span 0.87 eV, or 42% of r²SCAN+rVV10's value.", "lower_product_from_another_start": {"about": "So in r²SCAN+rVV10 the whole adsorbate is at best metastable. The barrier to this wasn't calculated and may be high, and other products may lie lower.", "binding": "It is split into H8NSi3 (bonded to the surface's Hf and O) and H (bonded to the surface's Hf). Within the adsorbate 1 Si–H bond opened.", "energy_from_the_same_zero_eV": {"r²SCAN+rVV10": -2.8, "rev-vdW-DF2": -2.2, "RPBE-D3": -1.91, "HSE06-D3": -3.15, "ωB97M-V": -2.85}}, "in_r²SCAN+rVV10": {"geometry": {"about": "A bond here is a distance within 0.4 Å of the sum of two covalent radii, or 0.3 Å with H.", "binding": "1 of its Si is bonded to 1 Hf and 1 O of the surface; 3 of its H are each bonded to 1 Hf of the surface. Within the slab 1 Hf–O bond opened and 1 Hf–O bond formed.", "bonds_to_the_surface": {"adsorbate Si (which had bonds to 3 H and 1 N) to surface O (which had bonds to 2 Hf)": {"ang": [1.66], "bond_index_ICOBI": [0.7]}, "adsorbate H (which had bonds to 1 Si) to surface Hf (which had bonds to 5 O)": {"ang": [2.03, 2.07], "bond_index_ICOBI": [0.29, 0.29]}, "adsorbate Si (which had bonds to 3 H and 1 N) to surface Hf (which had bonds to 5 O)": {"ang": [2.94], "bond_index_ICOBI": [0.16]}, "adsorbate H (which had bonds to 1 Si) to surface Hf (which had bonds to 6 O)": {"ang": [2.24], "bond_index_ICOBI": [0.17]}}, "height_of_its_lowest_Si_over_the_outermost_O_ang": 0.94, "its_most_changed_bonds_free_and_adsorbed_ang": {"Si–H": [[1.484, 1.63], [1.484, 1.623], [1.485, 1.575], [1.484, 1.48]], "Si–N": [[1.733, 1.697], [1.733, 1.749], [1.733, 1.749]]}, "largest_move_in_the_slab_but_for_H_ang": {"O": 1.62}, "shortest_distance_to_its_periodic_images_ang": 5.73}, "parts_of_the_energy_eV": {"straining_the_slab": 1.35, "straining_the_adsorbate": 2.43, "between_its_periodic_images_without_the_slab": 0.0, "joining_the_two_in_those_shapes": -5.83}, "rVV10's_term_within_the_whole_eV": -0.45, "bader_charges_e": {"net_on_the_adsorbate's_atoms": 0.23, "at_its_closest_bonds_before_and_after": {"surface O (which had bonds to 2 Hf)": [-1.32, -1.53], "adsorbate Si (which had bonds to 3 H and 1 N)": [2.91, 3.06], "surface Hf (which had bonds to 5 O)": [2.65, 2.53], "adsorbate H (which had bonds to 1 Si)": [-0.7, -0.68]}}, "dipole_of_the_free_adsorbate_debye": 0.01, "shift_of_the_vacuum_level_on_adsorption_eV": -0.26, "other_relaxed_structures": [{"binding": "1 of its H is bonded to 2 Hf of the surface; 1 of its Si is bonded to 2 O of the surface; its N is bonded to 1 Hf of the surface; 2 of its H are each bonded to 1 Hf of the surface.", "closest_bonds": ["adsorbate H (which had bonds to 1 Si) to surface Hf (which had bonds to 5 O), 2.01 Å", "adsorbate Si (which had bonds to 3 H and 1 N) to surface O (which had bonds to 2 Hf), 1.73 Å"], "energy_from_the_same_zero_eV": -2.05}, {"binding": "1 of its Si is bonded to 1 O of the surface; 4 of its H are each bonded to 1 Hf of the surface.", "closest_bonds": ["adsorbate Si (which had bonds to 3 H and 1 N) to surface O (which had bonds to 2 Hf), 1.66 Å", "adsorbate H (which had bonds to 1 Si) to surface Hf (which had bonds to 5 O), 2.07 Å"], "energy_from_the_same_zero_eV": -1.95}], "structure": {"about": "In Å, from the slab's nearest atom, with z along the outward normal.", "cell_ang": [[10.179, 0.0, 0.0], [0.0, 10.368, 0.0], [0.0, 0.0, 31.0]], "adsorbate": ["Si -0.66 -1.24 3.60", "H 0.07 -0.61 4.73", "H 0.27 -2.03 2.77", "H -1.72 -2.12 4.15", "Si -1.38 -0.10 0.92", "N -1.34 0.04 2.61", "Si -1.99 1.48 3.37", "H -1.34 -1.66 0.73", "H -2.87 -0.32 0.32", "H -1.78 1.45 0.63", "H -2.15 1.17 4.81", "H -1.10 2.64 3.19", "H -3.32 1.79 2.78"], "nearest_atoms_of_the_slab": ["O 0.00 0.00 0.00", "Hf -3.31 1.35 -0.75", "Hf -0.06 -1.81 -1.10", "O -1.93 2.49 -1.58", "O -3.99 -0.25 -1.90", "O -1.80 -2.74 -1.56", "O 0.94 -3.09 0.04", "O 0.73 2.66 0.06", "O -4.40 -2.70 0.05", "O -4.53 2.51 0.15", "Hf -0.50 3.79 -1.00", "Hf -5.54 -1.41 -1.04", "Hf -3.17 -3.97 -0.83", "O -1.19 -0.62 -2.73", "O -1.71 -5.25 -0.15", "Hf 1.75 1.12 -0.78"]}}, "orbital_levels_from_the_vacuum_eV": {"about": "A thin slab's edges differ from a thick crystal's, and may be those of either face. An empty level within 1.2 eV of the vacuum is left out.", "r²SCAN+rVV10": {"clean_slab_over_the_whole_zone": {"highest_filled": -7.39, "lowest_empty": -3.16}, "free_adsorbate": {"highest_filled": -6.68}, "with_the_adsorbate_on_the_mesh": {"highest_filled": -7.12, "lowest_empty": -2.89, "shares_of_those_on_the_adsorbate": [0.54, 0.0]}}, "HSE06": {"clean_slab_over_the_whole_zone": {"highest_filled": -8.09, "lowest_empty": -2.76}, "free_adsorbate": {"highest_filled": -7.3}, "with_the_adsorbate_on_the_mesh": {"highest_filled": -7.72, "lowest_empty": -2.51, "shares_of_those_on_the_adsorbate": [0.88, 0.0]}}}, "runs_below": "They are those on the slab with its adsorbate, and any that ran out of memory. The references' had like inputs, and are left out with their warnings. The first steps were stopped after six on purpose, which the DFT code can call a failure.", "run_times": ["relaxations with a learned potential, and not DFT (109 atoms): 39 s on one shared H100.", "search for poses with the learned potential PET-MAD-S 1.6.0 and D3 (109 atoms): 1,338 s on 16 vCPUs (AMD EPYC).", "r²SCAN+rVV10 first steps from several poses in the DFT code, 4 runs (109 atoms): 246 to 886 s each on 8 vCPUs (AMD EPYC, Intel Xeon).", "r²SCAN+rVV10 relaxation, 5 runs (109 atoms): 52 to 298 s each on 8 vCPUs (AMD EPYC, Intel Xeon).", "r²SCAN+rVV10 single point, 4 runs (109 atoms): 283 to 485 s each on 8 vCPUs (AMD EPYC, Intel Xeon).", "rev-vdW-DF2 and RPBE single points, 2 runs (109 atoms): 45 to 58 s each on 8 vCPUs (AMD EPYC, Intel Xeon).", "HSE06 single point, 2 runs (109 atoms): 800 to 1,033 s each on 8 vCPUs (AMD EPYC, Intel Xeon).", "run in the DFT code that needed more memory, 2 runs: 916 to 1,096 s each on 8 vCPUs (AMD EPYC, Intel Xeon).", "ωB97M-V single point, 2 runs (109 atoms): 1,095 to 1,562 s each on 16 vCPUs (AMD EPYC)."]}